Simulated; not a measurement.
{"formula": "RbK2VF6", "space_group": "P2_1/c", "property": "Bader charges", "method": {"name": "r²SCAN+U (U = 1 eV on V), with Bader's analysis of the density", "program": "our DFT code", "known_error": "In our tests on over 100 crystals, our DFT code's and VASP's mean charges of an element differed by 0.01 e in the median, and by about 0.3 e at most, in perchlorates, where our DFT code's match a calculation with all the electrons."}, "notes": ["A Bader charge is not an oxidation state: in a salt it's usually smaller, and in an alloy it also counts how the atoms share the space.", "Our own script averages the atoms' charges, and gives any maximum of the density on a bond between two like atoms of a non-metal or metalloid to those atoms.", "The remaining notes are on the crystal's structure and ground state.", "In our tests on five chlorides and bromides, the gap in r²SCAN with a U was up to 1.5 eV too narrow. We have tested no fluoride, whose gap may be several eV too narrow.", "r²SCAN+U can choose the wrong magnetic order, or give one to a crystal that really has none."], "caution": "The crystal's structure or ground state is in some doubt; see the notes after the results.", "structure": {"cell": {"a": 6.131, "b": 6.494, "c": 10.584, "beta": 124.48}, "sites": [["Rb", "2a", 0, 0, 0], ["K", "4e", 0.2239, 0.0553, 0.7432], ["V", "2d", 0.5, 0, 0.5], ["F", "4e", 0.198, 0.1624, 0.4569], ["F", "4e", 0.2724, 0.7446, 0.9207], ["F", "4e", 0.4113, 0.0657, 0.2961]], "relaxed_in": "r²SCAN+U (U = 1 eV on V)", "starting_structure": "a calculated one from the Alexandria database"}, "values": {"mean_charges_e": {"Rb": 0.91, "K": 0.9, "V": 2.12, "F": -0.8}, "mean_basin_volumes_Å3": {"Rb": 25.4, "K": 20.0, "V": 7.8, "F": 16.7}}, "ground_state": {"method": "r²SCAN+U", "program": "our DFT code", "energy_above_hull_meV_per_atom": 23, "magnetic_order": "ferromagnetic", "kind_of_order_is_decided_in_this_method": false}, "notes_on_the_results": {"notes": ["The remaining notes are on the crystal's structure and ground state.", "The magnetic order is undecided, since the lowest states are too close to rank with confidence."]}, "run_times": {"this_property": ["Our DFT code, r²SCAN+U single point with Bader charges (20 atoms, 120 k-points, spin-polarised): 38 s on 16 vCPUs (Intel Xeon)."]}}